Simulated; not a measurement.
{"formula": "ScAg2", "space_group": "Cmcm", "property": "Bader charges", "method": {"name": "r²SCAN, with Bader's analysis of the density", "program": "our DFT code", "known_error": "In our tests on over 100 crystals, our DFT code's and VASP's mean charges of an element differed by 0.01 e in the median, and by about 0.3 e at most, in perchlorates, where our DFT code's match a calculation with all the electrons."}, "notes": ["Sites are numbered by element in the order of the structure's list, and are given only where an element's atoms differ by 0.05 e or more.", "A Bader charge is not an oxidation state: in a salt it's usually smaller, and in an alloy it also counts how the atoms share the space.", "Our own script averages the atoms' charges, and gives any maximum of the density on a bond between two like atoms of a non-metal or metalloid to those atoms.", "Electrons between the atoms, as in an electride, count as an atom's unless the density has a maximum there."], "caution": "The crystal's structure or ground state is in some doubt; see the notes after the results.", "structure": {"cell": {"a": 3.625, "b": 13.579, "c": 4.59}, "sites": [["Sc", "4c", 0, 0.0935, 0.25], ["Ag", "4c", 0, 0.4278, 0.25], ["Ag", "4c", 0, 0.7628, 0.25]], "relaxed_in": "r²SCAN", "starting_structure": "a calculated one from the Alexandria database"}, "values": {"mean_charges_e": {"Sc": 1.58, "Ag": -0.79}, "charges_of_unlike_sites_e": {"Ag1": -1.06, "Ag2": -0.52}, "mean_basin_volumes_Å3": {"Sc": 11.6, "Ag": 22.4}}, "ground_state": {"method": "r²SCAN", "program": "our DFT code", "energy_above_hull_meV_per_atom": 100, "magnetic_order": "none"}, "notes_on_the_results": {"notes": ["The remaining notes are on the crystal's structure and ground state.", "The crystal lies 100 meV per atom above another structure of this formula, one from the Materials Project in space group I4/mmm."]}, "run_times": {"this_property": ["Our DFT code, r²SCAN single point with Bader charges (6 atoms, 864 k-points): 23 s on 4 vCPUs (Intel Xeon)."]}}